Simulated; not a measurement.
{"fragment": "SiCl(CH3)3", "formula": "SiC3H9Cl", "face": "Ru(0001)", "about": "Part of a network of reactions for the thermal atomic layer deposition of Ru on itself. The slab was cut from the crystal at rev-vdW-DF2's lattice (a = 2.711, c = 4.276 Å), and is 6.4 Å thick, with its lowest 50% of atoms held. In rev-vdW-DF2's tests of this slab with Cl, CO and an adatom, a finer k-mesh than the energies' moved an energy of adsorption by up to 0.01 eV (0.5%), a wider cell (where the site was the same) by 0.01 eV (0.6%), and more held layers by 0.07 eV (3.3%), where the percentages are of those energies' mean size.", "method": "Plane-wave PAW DFT. rev-vdW-DF2 made the structures and vibrations, from starts that learned potentials proposed, and r²SCAN+rVV10, optB88-vdW and RPBE are single points on those structures. optB88-vdW is close kin to rev-vdW-DF2, so their agreement shows little, and RPBE has no dispersion, so it binds large fragments too weakly. A star marks what is adsorbed. Each fragment is alone in its cell on a clean face, where a film that grows is crowded and rough. Energies are electronic, with no zero-point energy unless they say so. The slab is Ru64, with its lowest 32 atoms held, in a cell of 1.02 nm² by 25 Å, with a dipole correction. Its k-mesh is 2×2 shifted for structures and 3×3 shifted for energies, which are extrapolated from a Gaussian smearing of 0.2 eV. Each energy had a search for lower electronic states. rev-vdW-DF2's also tested for a magnet, and the other methods have spin only where it found one. Free molecules and solids were relaxed in rev-vdW-DF2 too, in cells and meshes of their own, and each method has one cutoff for them and the slab. Atoms count as bonded within 1.22 times the sum of their covalent radii plus 0.1 Å, and hollows of different stacking aren't told apart. Wavenumbers are with the slab held still, so by the reduced mass the stretch of a bond to one of its atoms is too low, by up to about half where that atom is much the lighter.", "search": "The learned potential PET-MAD relaxed 112 starts, which were made by bringing the free molecule down onto the face, so a form that lies behind a barrier isn't among them. It then tried 96 changes to the lowest. Another learned potential relaxed 144 more starts. DFT relaxed 5 of the proposed structures.", "known_errors": ["Against 9 binding energies of H, O and small molecules on Ru, Rh and Ir, derived from measurements, the mean absolute error was 0.33 eV (29% of the mean size) in rev-vdW-DF2, 0.49 (43%) in r²SCAN+rVV10, 0.33 (29%) in optB88-vdW and 0.29 (25%) in RPBE. In rev-vdW-DF2, all of them were too strong. RPBE's error is mostly that of NH₃ and two alkanes, which it binds too weakly or not at all. In rev-vdW-DF2, 7 differences between them of over 0.2 eV (0.61 on average) were 25% off, and 100% had the right sign. So rev-vdW-DF2 missed our pass mark (0.2 eV and 25%, with differences under 50% off and 85% right in sign). Trends between faces are barely tested. No measured case had a halogen, a precursor or a large ligand, or was on Mo or a compound.", "A random 75 early fragments were searched again, about three times as hard and from another seed. In rev-vdW-DF2 that found a state over 0.1 eV lower (3% of a mean formation energy) in 6 of them, by at most 0.8 eV. The larger ones among them had had about 50 to 65 starts on PET-MAD, where later ones have 112."], "adsorption_energy_eV": {"reaction": "SiCl(CH3)3(g) → SiCl(CH3)3*", "rev-vdW-DF2": -0.7, "r²SCAN+rVV10": -0.88, "optB88-vdW": -0.78, "RPBE": 0.27, "range": "1.15 eV, 175% of their mean size (0.18 eV without RPBE)", "signs": "differ, but only by RPBE's"}, "formation_energy_eV": {"reaction": "3 CH4(g) + SiH4(g) + HCl(g) → SiCl(CH3)3* + 4 H2(g)", "rev-vdW-DF2": -1.05, "r²SCAN+rVV10": -1.22, "optB88-vdW": -1.16, "RPBE": 0.36, "range": "1.58 eV, 167% of their mean size (0.17 eV without RPBE)", "signs": "differ, but only by RPBE's"}, "desorption": {"about": "Whole, by detailed balance with an ideal gas, assuming that every collision sticks with no barrier, on 15 sites a nm². It may react sooner. The adsorbate's atoms vibrate harmonically on a rigid slab, with imaginary modes and those under 50 cm⁻¹ raised to that, which understates the entropy of what is loosely bound.", "°C": [200, 300, 400], "rev-vdW-DF2_zero_point_change_on_adsorbing_eV": -0.01, "free_energy_of_adsorption_at_10_Pa_eV": {"rev-vdW-DF2": [0.48, 0.71, 0.94], "r²SCAN+rVV10": [0.3, 0.54, 0.77], "optB88-vdW": [0.4, 0.63, 0.86]}, "log10_rate_constant_per_s": {"rev-vdW-DF2": [9.0, 10.1, 10.9], "r²SCAN+rVV10": [7.1, 8.6, 9.6], "optB88-vdW": [8.1, 9.4, 10.3], "range": [1.9, 1.5, 1.3]}, "unbound_at_this_structure_or_too_weakly_bound_for_a_rate_in": ["RPBE"]}, "in_rev-vdW-DF2": {"bonded": "Cl to 1 Ru", "bonds_to_the_slab_Å": {"Cl14–Ru(s)": [2.55]}, "own_bonds_Å": {"C1–Si5": 1.86, "Si5–C6": 1.87, "Si5–C10": 1.86, "Si5–Cl14": 2.16}, "bader_charge_e": 0.02, "bader_charges_e": {"C1": -0.76, "Si5": 2.77, "C6": -0.72, "C10": -0.76, "Cl14": -0.71}, "work_function_eV": {"clean": 5.3, "with_it": 4.03}, "d_band_centre_of_the_bonded_atoms_when_clean_eV": -1.46, "largest_move_of_a_slab_atom_Å": 0.05, "wavenumbers_cm-1": "21 31 32 52 70 101 142 154 163 168 182 212 218 231 394 610 665 677 681 745 750 822 839 846 1238 1239 1247 1376 1381 1383 1391 1406 1412 2886 2888 2944 2969 2970 3016 3018 3018 3032", "poses_and_their_eV_above_it_on_the_structures_mesh": [["Cl to 1 Ru", 0.0], ["no bond to the slab", 0.3]], "structure_Å": "C1 0.00 0.00 3.65; H2 0.90 -0.63 3.71; H3 0.08 0.81 4.39; H4 -0.01 0.48 2.65; Si5 -1.55 -0.98 3.95; C6 -1.54 -1.85 5.60; H7 -2.43 -2.49 5.72; H8 -0.65 -2.48 5.72; H9 -1.55 -1.10 6.41; C10 -3.12 -0.02 3.65; H11 -3.21 0.79 4.40; H12 -3.12 0.46 2.65; H13 -4.01 -0.66 3.72; Cl14 -1.54 -2.65 2.57; Ru(s) -1.55 -2.28 0.05"}, "run_times": ["a search for a fragment's poses with the learned potential PET-MAD (78 atoms): 621 s on 16 vCPUs (AMD EPYC).", "relaxations with a learned potential, and not DFT (78 atoms): 25 s on one shared H100.", "rev-vdW-DF2 relaxation of a slab, 6 runs (64 to 78 atoms): 29 to 237 s each on 16 vCPUs (AMD EPYC, Intel Xeon).", "rev-vdW-DF2 single point on a slab, with a search for lower electronic states, 3 runs (64 to 78 atoms): 18 to 593 s each on 16 vCPUs (AMD EPYC, Intel Xeon).", "r²SCAN+rVV10 single point on a slab, with a search for lower electronic states, 2 runs (64 to 78 atoms): 115 to 506 s each on 16 vCPUs (AMD EPYC, Intel Xeon).", "optB88-vdW single point on a slab, with a search for lower electronic states, 2 runs (64 to 78 atoms): 35 to 56 s each on 16 vCPUs (AMD EPYC).", "RPBE single point on a slab, with a search for lower electronic states, 2 runs (64 to 78 atoms): 31 to 57 s each on 16 vCPUs (AMD EPYC, Intel Xeon).", "rev-vdW-DF2 force constants of an adsorbate by finite differences in the DFT code, 3 runs (78 atoms): 386 to 567 s each on 16 vCPUs (AMD EPYC)."]}